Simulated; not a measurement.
{"formula": "Na5Ti2S6", "space_group": "C2/c", "property": "orbital make-up of the electronic states", "method": {"name": "r²SCAN, with Löwdin's projections of the states", "program": "our DFT code", "known_error": "In our tests on 61 crystals, our DFT code and VASP agreed within 0.05 eV on a centre and 1 point on a share nine times in ten, but another choice of orbitals often changes a share by 10 to 60% of itself, and typically moves a centre by 0.1 eV, or by 0.3 for an early metal's d and 0.7 for a metal's p."}, "notes": ["Our DFT code projects the states on free atoms' orbitals, made orthogonal by Löwdin's method, and our own script averages over energy, so counts and shares are approximate.", "A shell's centre is the mean energy of the middle 80% of its filled states, over all its element's atoms, and its marks are the means around their 10% and 90% points. Its count includes its share of the bonds, so a formally empty shell has one too.", "Energies are from the valence-band top, and states are counted down to −17 eV. A shell may have gaps between its marks, so its centre is a mean and needn't be a level. Weight in a distant band can pull a mark far out, and the centre too.", "The shares of the highest filled and the lowest empty state are means over any states that are degenerate with them. Those within 0.3 eV can differ, since a flatter band nearby can outweigh that state.", "The rest of the states lies in shells that aren't named, such as most elements' outer s, or in no orbital, as between the atoms. Most metals' empty p shells aren't projected on, so their neighbours' counts and shares take in part of that weight.", "The remaining notes are on the crystal's structure and ground state.", "r²SCAN can choose the wrong magnetic order, or give one to a crystal that really has none."], "caution": "The crystal's structure or ground state is in some doubt; see the notes after the results.", "structure": {"cell": {"a": 12.045, "b": 6.948, "c": 15.277, "beta": 99.77}, "sites": [["Na", "4e", 0, 0.1621, 0.25], ["Na", "8f", 0.0754, 0.2552, 0.0153], ["Na", "8f", 0.1529, 0.3792, 0.7276], ["Ti", "8f", 0.2227, 0.3777, 0.423], ["S", "8f", 0.0467, 0.4806, 0.3726], ["S", "8f", 0.1502, 0.0091, 0.6567], ["S", "8f", 0.2236, 0.0401, 0.4276]], "relaxed_in": "r²SCAN", "starting_structure": "a calculated one from the Alexandria database"}, "values": {"filled_shells": {"Ti 3d": {"electrons_per_atom": 2.7, "centre_eV": -2.79, "lower_mark_eV": null, "upper_mark_eV": -0.3}, "S 3p": {"electrons_per_atom": 5.0, "centre_eV": -2.78, "lower_mark_eV": -3.8, "upper_mark_eV": -1.7}}, "shares_within_0.3_eV_of_the_valence_band_top_percent": {"Ti 3d": 83, "S 3p": 10, "the rest": 8}, "shares_within_0.3_eV_of_the_conduction_band_bottom_percent": {"Ti 3d": 83, "S 3p": 8, "the rest": 9}, "shares_of_the_highest_filled_state_percent": {"Ti 3d": 81, "S 3p": 11, "the rest": 8}, "shares_of_the_lowest_empty_state_percent": {"Ti 3d": 85, "S 3p": 5, "the rest": 10}, "other_spins_edge_below_the_valence_band_top_eV": 1.42, "other_spins_edge_above_the_conduction_band_bottom_eV": 0.21, "top_and_bottom_have_opposite_spins": true}, "ground_state": {"method": "r²SCAN", "program": "our DFT code", "energy_above_hull_meV_per_atom": 34, "magnetic_order": "ferromagnetic", "kind_of_order_is_decided_in_this_method": false}, "notes_on_the_results": {"notes": ["Part of Ti 3d lies far down, among the s bands, which pull its lower mark down to −6.6 eV, so that isn't given as a value.", "The remaining notes are on the crystal's structure and ground state.", "The magnetic order is undecided, since the lowest states are too close to rank with confidence.", "The gap depends on the order: in r²SCAN and on the same k-points, another state, with opposed spins and no net moment, has a gap that is 0.11 eV wider.", "Without a U, the gap in r²SCAN of a compound with moments on an open d shell can be several times too narrow."]}, "run_times": {"this_property": ["Our DFT code, r²SCAN single point with density of states (26 atoms, 75 k-points, 400-point k-mesh for the density of states, spin-polarised): 3.4 min on 16 vCPUs (Intel Xeon)."]}}